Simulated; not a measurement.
{"material": "amorphous In₃₂Zn₃₀Zr₂₃Hf₁₅ oxide", "nominal_atomic_percent": {"Hf": 5.91, "In": 12.6, "O": 60.63, "Zn": 11.81, "Zr": 9.06}, "how_its_cells_were_made": "The learned potential PET-MAD-S 1.6 cooled 6 melts of about 100 atoms (starting temperature 3700 to 4100 K) at 81 to 250 K/ps, with its pressure corrected to DFT's, to 45% of their starting temperature, and then to 300 K in a few ps. VASP, in r²SCAN+rVV10 without spin, then relaxed each glass's atoms and volume at 0 K. Springs kept the hot anions from pairing. So fast a quench leaves more disorder than a real glass has, and the composition may really crystallise or unmix.", "cell": "Number 3 of 6. One cell's values scatter about the glass's.", "atoms_in_the_cell": {"Hf": 6, "In": 14, "O": 63, "Zn": 12, "Zr": 9}, "structure": {"method": "A learned potential's quench, last relaxed in r²SCAN+rVV10 by our DFT code.", "cubic_cell_side_angstrom": 10.832, "positions_angstrom": {"Hf": [[9.24, 4.64, 2.28], [1.39, 1.79, 1.55], [8.44, 8.28, 8.64], [7.1, 5.59, 10.72], [4.03, 7.43, 4.81], [10.2, 10.38, 2.49]], "In": [[1.84, 5.3, 2.62], [6.32, 4.38, 4.37], [5.19, 8.87, 10.64], [3.59, 9.2, 7.83], [0.98, 7.43, 7.0], [8.1, 3.47, 6.82], [0.49, 9.91, 9.98], [2.68, 6.78, 9.91], [0.23, 1.53, 7.65], [3.81, 3.85, 0.23], [3.4, 1.26, 9.34], [4.89, 1.46, 6.12], [4.66, 0.21, 2.9], [3.59, 3.21, 3.88]], "O": [[5.01, 2.25, 10.51], [1.78, 8.38, 8.76], [9.87, 8.52, 9.97], [3.39, 1.22, 4.44], [1.49, 0.47, 8.94], [4.56, 3.56, 5.62], [4.35, 10.33, 9.43], [8.33, 4.02, 0.29], [1.41, 5.45, 7.25], [7.19, 9.52, 9.8], [0.33, 10.8, 6.15], [5.68, 4.55, 0.98], [3.11, 4.76, 9.16], [9.91, 2.54, 6.17], [4.88, 8.68, 6.25], [5.91, 7.92, 4.04], [8.52, 6.41, 1.29], [0.01, 6.17, 2.26], [5.36, 2.19, 2.81], [10.69, 6.46, 5.25], [0.57, 9.02, 1.15], [10.42, 3.33, 9.09], [7.1, 5.22, 6.08], [2.58, 3.35, 2.13], [8.37, 6.42, 9.34], [2.47, 7.21, 3.31], [8.63, 9.22, 1.97], [2.33, 8.47, 5.86], [7.66, 1.31, 0.18], [6.06, 5.11, 9.04], [3.2, 0.13, 6.74], [9.83, 7.95, 7.16], [4.65, 5.52, 3.65], [8.41, 8.64, 4.82], [5.79, 9.9, 1.57], [10.61, 0.67, 0.76], [4.08, 6.13, 6.41], [8.28, 10.02, 7.3], [9.53, 0.75, 9.06], [8.18, 6.13, 3.77], [4.54, 7.57, 9.02], [6.16, 7.23, 0.99], [2.12, 2.55, 10.55], [7.53, 2.53, 8.58], [0.58, 5.95, 10.09], [7.63, 3.55, 2.89], [8.9, 0.76, 3.41], [0.6, 9.33, 3.73], [2.69, 0.2, 1.59], [10.55, 3.2, 1.34], [6.88, 2.5, 5.47], [3.48, 9.48, 3.78], [2.05, 4.55, 4.61], [1.63, 2.98, 6.78], [10.21, 3.98, 3.96], [4.22, 2.6, 7.91], [0.76, 1.08, 3.37], [3.33, 8.23, 0.59], [6.08, 0.03, 4.52], [7.18, 7.61, 7.07], [6.08, 0.21, 7.27], [9.5, 5.09, 6.99], [3.06, 5.68, 0.92]], "Zn": [[0.41, 7.43, 3.77], [9.96, 5.36, 8.86], [10.08, 2.03, 4.27], [10.33, 7.15, 0.52], [1.27, 4.11, 9.66], [4.75, 6.16, 1.84], [9.7, 9.65, 5.94], [5.75, 3.24, 8.96], [6.43, 2.67, 1.2], [7.5, 10.39, 0.9], [7.21, 1.58, 3.8], [5.63, 6.45, 7.66]], "Zr": [[7.47, 0.48, 8.71], [2.08, 10.53, 5.12], [3.21, 4.34, 7.07], [8.59, 6.64, 5.77], [7.44, 7.72, 2.71], [6.64, 9.46, 5.85], [0.33, 4.34, 5.78], [9.43, 2.33, 10.59], [2.37, 8.99, 2.08]]}}, "density": {"method": "The volume that VASP's r²SCAN+rVV10 gave after the learned potential's quench.", "known_error": "It was 4% from the measured density (root mean square) in 45 oxide glasses and dense films.", "g_per_cm3": 6.91}, "thermal_conductivity": {"method": "Calculated by the harmonic theory of Allen and Feldman, in r²SCAN+rVV10 without spin, by our plane-wave PAW DFT code. That relaxed the cell's atoms again at its volume, to 0.003 eV/Å, and found its force constants by perturbation theory, at 500 eV and Γ. They were interpolated to 4×4×4 wavevectors, with the long-ranged forces of the Born charges. A mode's diffusivity sums its couplings to the others by the heat flux, and we gave that sum's delta function a Gaussian's standard deviation of 0.99 meV, which is four spacings of the lower half of the modes. The modes have Bose–Einstein statistics, and the structure is frozen at every temperature. Anharmonicity, the long free paths of sound waves, any electrons' heat and a film's interfaces are left out.", "known_error": "It usually reads low, and it failed its check on films. For about 55 bulk oxide glasses at room temperature, it gave a median 0.8 of the measured value, and 0.65 to 1.1 for eight in ten. About a quarter of those were measured as diffusivities, which we multiplied by our own heat capacities. For 19 oxide and nitride films the median was 0.8 too, but that range was 0.5 to 1.6, and it predicted the changes between one laboratory's films no better than assuming none. In–Zn and In–Ga–Zn oxides read 0.45 to 0.75, and no oxide of Hf or Zr could be checked. Other temperatures are nearly unchecked, and the cold values can be much lower still, as Si₃N₄'s was at 100 K.", "at_300_k_w_per_m_k": 0.904, "along_x_y_and_z_at_300_k_w_per_m_k": [0.904, 0.958, 0.852], "by_temperature_w_per_m_k": {"100 K": 0.47, "150 K": 0.642, "200 K": 0.763, "250 K": 0.846, "300 K": 0.904, "400 K": 0.974, "500 K": 1.01, "600 K": 1.03}}, "dielectric_response": {"method": "Perturbation theory in r²SCAN+rVV10 by our DFT code, on a shifted 2×2×2 mesh, with the ions' part from the harmonic modes at Γ. One soft mode can dominate that part in a cell.", "known_error": "These weren't themselves checked against measurements. In 356 oxide cells both constants were a median 2% above those of a method in VASP, whose static constant erred by about 25% against measured oxides. That one was 1.6 to 1.8 times too high for five of nine films with much La or Zr, and only 0.4 to 0.6 of the four highest measured constants, those of Nb₂O₅, SrTa₂O₆, LaLuO₃ and a bismuth borate.", "electronic_dielectric_constant": 4.47, "static_dielectric_constant": 19.2, "mean_born_charges_e": {"Hf": 5.08, "In": 3.36, "O": -2.35, "Zn": 2.19, "Zr": 4.94}}, "notes_on_the_results": {"remarks": ["1 of the 6 melts showed Bragg peaks at first, and ended amorphous only when cooled again, faster."]}, "run_times": ["r²SCAN+rVV10 relaxation, perturbation theory with a field and Allen–Feldman sums in our DFT code (104 atoms): 707 s on 16 vCPUs (AMD EPYC)."]}